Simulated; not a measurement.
{"series": "on α-cristobalite SiO₂(101) with 4.9 single silanols per nm²: first SbCl₃ binds at O–H and loses Cl as HCl; and in this step HY replaces the grafted group's Cl with Y, releasing HCl", "what_changes": "the molecule HY", "about": "These values are gathered from the members' own records, and the series may have further members that aren't given here. A pair of members is compared in the methods that have both. The methods disagree on it if two put it in opposite orders, each by more than any stated margin, and it's otherwise too close to tell if one is within that margin. Signs are counted likewise. A percentage is null where the mean size is within the margin. Agreement between methods doesn't show that they're right.", "quantities": [{"quantity": "the largest rise on the whole way from the reactants to the products, any desorption included, in eV", "methods_and_checks": ["Plane-wave PAW DFT on slabs in the DFT code, with no zero-point terms. A learned potential proposed the structures, r²SCAN+rVV10 converged them, and any other method is a single point on those. This sort of step missed our check against measurements. Against 4 measured apparent activation energies, of silanes with silica's OH and of water with Al–CH₃, with zero-point terms added, r²SCAN+rVV10 was off by 0.27 eV on average (31% of their mean size), and too low in 2. On the same structures the error was 0.26 eV (30%) in HSE06-D3(BJ), 0.28 eV (33%) in rev-vdW-DF2, 0.48 eV (56%) in RPBE. Of 5 differences over 0.3 eV between those cases, r²SCAN+rVV10 had the right sign in 3, and was off by 0.45 eV (55%) on average. One reference was measured in supercritical CO₂, and one is our slope through two measured rates. No barrier of a metal precursor, or on a nitride, was checked. As a rough test of energies, one molecule's ligand exchanges in r²SCAN+rVV10 released this share of a whole cycle's measured heat, which includes the film's condensation: 72% for Al₂O₃. RPBE has no dispersion term, so can put a state that dispersion binds, as it does a large adsorbed molecule, far too high. The methods' agreement is therefore also counted without it. A value “on a cluster” is a hybrid's on the slab, corrected to the named method on a cluster that is cut from it, and so isn't independent of that hybrid's."], "members": [{"member": "H₂O", "note": "Its own record lists a doubt.", "r²SCAN+rVV10": 1.21, "CCSD(T) on a cluster": 1.13, "HSE06-D3(BJ)": 1.27, "rev-vdW-DF2": 1.17, "RPBE": 0.83, "ωB97M-V": 1.15}, {"member": "H₂S", "note": "Its own record lists a doubt.", "r²SCAN+rVV10": 0.79, "CCSD(T) on a cluster": 0.94, "HSE06-D3(BJ)": 0.77, "rev-vdW-DF2": 0.74, "RPBE": 0.76, "ωB97M-V": 0.91}], "agreement": {"margin": 0.03, "all methods but CCSD(T) on a cluster and RPBE": {"on_each_member's_sign": {"agree": 2, "disagree": 0}, "on_each_pair's_order": {"agree": 1, "disagree": 0}}, "all methods": {"on_each_member's_sign": {"agree": 2, "disagree": 0}, "on_each_pair's_order": {"agree": 1, "disagree": 0}}, "HSE06-D3(BJ) against r²SCAN+rVV10": {"on_each_member's_sign": {"agree": 2, "disagree": 0}, "on_each_pair's_order": {"agree": 1, "disagree": 0}, "mean_difference": 0.02, "mean_absolute_difference_as_percent_of_the_mean_size": 4.0, "mean_absolute_difference_in_changes_between_members_as_percent_of_their_mean_size": 19.0}, "rev-vdW-DF2 against r²SCAN+rVV10": {"on_each_member's_sign": {"agree": 2, "disagree": 0}, "on_each_pair's_order": {"agree": 1, "disagree": 0}, "mean_difference": -0.045, "mean_absolute_difference_as_percent_of_the_mean_size": 4.5, "mean_absolute_difference_in_changes_between_members_as_percent_of_their_mean_size": 2.4}, "ωB97M-V against r²SCAN+rVV10": {"on_each_member's_sign": {"agree": 2, "disagree": 0}, "on_each_pair's_order": {"agree": 1, "disagree": 0}, "mean_difference": 0.03, "mean_absolute_difference_as_percent_of_the_mean_size": 9.0, "mean_absolute_difference_in_changes_between_members_as_percent_of_their_mean_size": 42.9}, "CCSD(T) on a cluster against r²SCAN+rVV10": {"on_each_member's_sign": {"agree": 2, "disagree": 0}, "on_each_pair's_order": {"agree": 1, "disagree": 0}, "mean_difference": 0.035, "mean_absolute_difference_as_percent_of_the_mean_size": 11.5, "mean_absolute_difference_in_changes_between_members_as_percent_of_their_mean_size": 54.8}, "RPBE against r²SCAN+rVV10": {"on_each_member's_sign": {"agree": 2, "disagree": 0}, "on_each_pair's_order": {"agree": 1, "disagree": 0}, "mean_difference": -0.205, "mean_absolute_difference_as_percent_of_the_mean_size": 20.5, "mean_absolute_difference_in_changes_between_members_as_percent_of_their_mean_size": 83.3}}}, {"quantity": "the adsorption energy, in eV", "methods_and_checks": ["Plane-wave PAW DFT on slabs in the DFT code, with no zero-point terms. A learned potential proposed the structures, r²SCAN+rVV10 converged them, and any other method is a single point on those. This sort of step missed our check against measurements. Against 4 measured apparent activation energies, of silanes with silica's OH and of water with Al–CH₃, with zero-point terms added, r²SCAN+rVV10 was off by 0.27 eV on average (31% of their mean size), and too low in 2. On the same structures the error was 0.26 eV (30%) in HSE06-D3(BJ), 0.28 eV (33%) in rev-vdW-DF2, 0.48 eV (56%) in RPBE. Of 5 differences over 0.3 eV between those cases, r²SCAN+rVV10 had the right sign in 3, and was off by 0.45 eV (55%) on average. One reference was measured in supercritical CO₂, and one is our slope through two measured rates. No barrier of a metal precursor, or on a nitride, was checked. As a rough test of energies, one molecule's ligand exchanges in r²SCAN+rVV10 released this share of a whole cycle's measured heat, which includes the film's condensation: 72% for Al₂O₃. RPBE has no dispersion term, so can put a state that dispersion binds, as it does a large adsorbed molecule, far too high. The methods' agreement is therefore also counted without it. A value “on a cluster” is a hybrid's on the slab, corrected to the named method on a cluster that is cut from it, and so isn't independent of that hybrid's."], "members": [{"member": "H₂O", "note": "Its own record lists a doubt.", "r²SCAN+rVV10": -0.78, "CCSD(T) on a cluster": -0.7, "HSE06-D3(BJ)": -0.76, "rev-vdW-DF2": -0.74, "RPBE": -0.38, "ωB97M-V": -0.71}, {"member": "H₂S", "note": "Its own record lists a doubt.", "r²SCAN+rVV10": -0.46, "CCSD(T) on a cluster": -0.44, "HSE06-D3(BJ)": -0.5, "rev-vdW-DF2": -0.44, "RPBE": -0.08, "ωB97M-V": -0.44}], "agreement": {"margin": 0.03, "all methods but CCSD(T) on a cluster and RPBE": {"on_each_member's_sign": {"agree": 2, "disagree": 0}, "on_each_pair's_order": {"agree": 1, "disagree": 0}}, "all methods": {"on_each_member's_sign": {"agree": 2, "disagree": 0}, "on_each_pair's_order": {"agree": 1, "disagree": 0}}, "HSE06-D3(BJ) against r²SCAN+rVV10": {"on_each_member's_sign": {"agree": 2, "disagree": 0}, "on_each_pair's_order": {"agree": 1, "disagree": 0}, "mean_difference": -0.01, "mean_absolute_difference_as_percent_of_the_mean_size": 4.8, "mean_absolute_difference_in_changes_between_members_as_percent_of_their_mean_size": 18.8}, "rev-vdW-DF2 against r²SCAN+rVV10": {"on_each_member's_sign": {"agree": 2, "disagree": 0}, "on_each_pair's_order": {"agree": 1, "disagree": 0}, "mean_difference": 0.03, "mean_absolute_difference_as_percent_of_the_mean_size": 4.8, "mean_absolute_difference_in_changes_between_members_as_percent_of_their_mean_size": 6.3}, "ωB97M-V against r²SCAN+rVV10": {"on_each_member's_sign": {"agree": 2, "disagree": 0}, "on_each_pair's_order": {"agree": 1, "disagree": 0}, "mean_difference": 0.045, "mean_absolute_difference_as_percent_of_the_mean_size": 7.3, "mean_absolute_difference_in_changes_between_members_as_percent_of_their_mean_size": 15.6}, "CCSD(T) on a cluster against r²SCAN+rVV10": {"on_each_member's_sign": {"agree": 2, "disagree": 0}, "on_each_pair's_order": {"agree": 1, "disagree": 0}, "mean_difference": 0.05, "mean_absolute_difference_as_percent_of_the_mean_size": 8.1, "mean_absolute_difference_in_changes_between_members_as_percent_of_their_mean_size": 18.8}, "RPBE against r²SCAN+rVV10": {"on_each_member's_sign": {"agree": 2, "disagree": 0}, "on_each_pair's_order": {"agree": 1, "disagree": 0}, "mean_difference": 0.39, "mean_absolute_difference_as_percent_of_the_mean_size": 62.9, "mean_absolute_difference_in_changes_between_members_as_percent_of_their_mean_size": 6.3}}}, {"quantity": "the reaction energy, in eV", "methods_and_checks": ["Plane-wave PAW DFT on slabs in the DFT code, with no zero-point terms. A learned potential proposed the structures, r²SCAN+rVV10 converged them, and any other method is a single point on those. This sort of step missed our check against measurements. Against 4 measured apparent activation energies, of silanes with silica's OH and of water with Al–CH₃, with zero-point terms added, r²SCAN+rVV10 was off by 0.27 eV on average (31% of their mean size), and too low in 2. On the same structures the error was 0.26 eV (30%) in HSE06-D3(BJ), 0.28 eV (33%) in rev-vdW-DF2, 0.48 eV (56%) in RPBE. Of 5 differences over 0.3 eV between those cases, r²SCAN+rVV10 had the right sign in 3, and was off by 0.45 eV (55%) on average. One reference was measured in supercritical CO₂, and one is our slope through two measured rates. No barrier of a metal precursor, or on a nitride, was checked. As a rough test of energies, one molecule's ligand exchanges in r²SCAN+rVV10 released this share of a whole cycle's measured heat, which includes the film's condensation: 72% for Al₂O₃. RPBE has no dispersion term, so can put a state that dispersion binds, as it does a large adsorbed molecule, far too high. The methods' agreement is therefore also counted without it. A value “on a cluster” is a hybrid's on the slab, corrected to the named method on a cluster that is cut from it, and so isn't independent of that hybrid's."], "members": [{"member": "H₂O", "note": "Its own record lists a doubt.", "r²SCAN+rVV10": 0.31, "HSE06-D3(BJ)": 0.4, "rev-vdW-DF2": 0.33, "RPBE": 0.33, "ωB97M-V": 0.34}, {"member": "H₂S", "note": "Its own record lists a doubt.", "r²SCAN+rVV10": 0.24, "HSE06-D3(BJ)": 0.18, "rev-vdW-DF2": 0.19, "RPBE": 0.19, "ωB97M-V": 0.27}], "agreement": {"margin": 0.03, "all methods but RPBE": {"on_each_member's_sign": {"agree": 2, "disagree": 0}, "on_each_pair's_order": {"agree": 1, "disagree": 0}}, "all methods": {"on_each_member's_sign": {"agree": 2, "disagree": 0}, "on_each_pair's_order": {"agree": 1, "disagree": 0}}, "HSE06-D3(BJ) against r²SCAN+rVV10": {"on_each_member's_sign": {"agree": 2, "disagree": 0}, "on_each_pair's_order": {"agree": 1, "disagree": 0}, "mean_difference": 0.015, "mean_absolute_difference_as_percent_of_the_mean_size": 27.3, "mean_absolute_difference_in_changes_between_members_as_percent_of_their_mean_size": 214.3}, "rev-vdW-DF2 against r²SCAN+rVV10": {"on_each_member's_sign": {"agree": 2, "disagree": 0}, "on_each_pair's_order": {"agree": 1, "disagree": 0}, "mean_difference": -0.015, "mean_absolute_difference_as_percent_of_the_mean_size": 12.7, "mean_absolute_difference_in_changes_between_members_as_percent_of_their_mean_size": 100.0}, "ωB97M-V against r²SCAN+rVV10": {"on_each_member's_sign": {"agree": 2, "disagree": 0}, "on_each_pair's_order": {"agree": 1, "disagree": 0}, "mean_difference": 0.03, "mean_absolute_difference_as_percent_of_the_mean_size": 10.9, "mean_absolute_difference_in_changes_between_members_as_percent_of_their_mean_size": 0.0}, "RPBE against r²SCAN+rVV10": {"on_each_member's_sign": {"agree": 2, "disagree": 0}, "on_each_pair's_order": {"agree": 1, "disagree": 0}, "mean_difference": -0.015, "mean_absolute_difference_as_percent_of_the_mean_size": 12.7, "mean_absolute_difference_in_changes_between_members_as_percent_of_their_mean_size": 100.0}}}]}